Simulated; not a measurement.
{"material": "amorphous SiO₂/largely crystalline HfO₂ with an oxide layer of 50% Be and 50% Ga", "family": "dipole layers between amorphous silica and largely crystalline hafnia", "design": {"dopant": "Be", "codopant": "Ga", "share": 50}, "added_cations_1e14_per_cm2": {"Be": 3.63, "Ga": 3.63}, "method": "Learned potentials made this structure. NEP89 quenched the two films, and PET-MAD relaxed them, and then, with every mass set to 25 u, melted the middle of the stack at 5000 K, held it at 3200 K for 4.5 ps, cooled it to 1400 K in 9 ps and then to 100 K, and relaxed it. r²SCAN at 500 eV (PAW, Γ point, dipole correction) then relaxed it for up to 12 steps, towards 0.12 eV/Å. Atoms tagged 0 stayed where the potentials put them, and those tagged 2 moved as one body. The undoped stacks' and crystalline oxides' values were calculated beforehand in the DFT code, with the same PAW files. A threshold shift is the vacuum step of a blank, which is the same stack with a layer of HfO₂, less this stack's.", "check_against_measurements": "This method missed its check: for six elements, differences between mean shifts were 0.32 V off, where 0.25 was allowed and predicting no change gives 0.44. That supports a large change's direction, and not its size. The other quantities are unchecked. No measured shift was compared for Be. No measured shift was compared for Ga.", "limits": "There is no silicon channel, gate metal or fixed charge, and the layer was put at the interface by hand. The potentials have no explicit long-range electrostatics. PET-MAD's energies favour large dipoles more than r²SCAN's do, so it probably exaggerates differences between layers. The slab's free faces can set its gap. The melt's height is fixed by an assumed volume for each oxide, which the added thickness mostly repeats.", "note": "This is one small glass. Its step scatters from glass to glass by 0.6 to 1.2 V, depending on the layer, so only the mean of many is a prediction. A state's shares are as the DFT code divides it among the atoms, and another division would give other shares.", "zero_of_the_shifts": "The blank only adds HfO₂ to HfO₂, which should shift nothing, yet its vacuum step lies 0.26 ± 0.05 V from that of the stack with no layer, for an unknown cause. So the zero of these shifts is unsure by about that much, and those from the blank were mostly more negative than the measured ones.", "threshold_shift_of_all_cells_V": {"mean": 0.03, "standard_error": 0.076, "cells": 126, "mean_from_the_stack_with_no_layer": 0.293}, "r2SCAN": {"vacuum_step_hafnia_less_silica_eV": -1.136, "slab_gap_eV": 4.46, "highest_filled_state_shares": {"Si": 0.0, "O": 0.94, "Hf": 0.05, "Ga": 0.01, "Be": 0.0}, "lowest_empty_state_shares": {"Si": 0.0, "O": 0.41, "Hf": 0.58, "Ga": 0.01, "Be": 0.0}, "threshold_shift_V": -0.13, "largest_force_left_eV_per_angstrom": 0.106, "dopants": {"Be": {"effective_coordination_number": 3.57, "oxygen_bond_angstrom": 1.611, "share_of_its_oxygens_on_Si": 0.25, "share_of_its_oxygens_on_Hf": 0.75}, "Ga": {"effective_coordination_number": 4.17, "oxygen_bond_angstrom": 1.87, "share_of_its_oxygens_on_Si": 0.2, "share_of_its_oxygens_on_Hf": 0.8}}, "Si_O_Si_bridges": 44, "oxygens_on_one_Si": 8, "O_O_bonds": 0}, "structure_from_the_learned_potentials": {"cell_angstrom": [10.5, 10.5, 28.0], "elements": "Si O Si O O O O O O Si O O Si O O O Si O O O Si O O O Si O O O O O Si O Si Si Si Si Si Si O O O O O Si Si O O O Si O O Si O Si Si O O Si O Si O O O O Si O O O O O Si O O O O Hf O O O O Hf O O Hf O Hf Hf O O O O O Hf O Hf O Hf O Hf Hf Hf O Hf O Hf O Hf O Hf O O Hf O O Hf O Hf O O O O O O Hf Hf Hf Hf O O O O Hf O O O O O O O O O Hf O O Ga O O Be O Ga O Be O Be O Ga Ga O Be O O O", "tags": "110101100111101110000000111110101111000111001001001010011001101110010001122221121222121211112112111212122211222112112211121112211222222211112212111111111111111111", "positions_angstrom": [[10.161, 4.66, 13.288], [8.147, 1.092, 12.889], [9.562, 9.841, 6.505], [0.394, 7.656, 11.18], [8.583, 8.67, 5.896], [0.15, 4.116, 11.839], [0.942, 1.681, 12.157], [3.155, 3.699, 8.06], [9.185, 4.072, 5.8], [3.37, 4.884, 11.379], [2.76, 7.939, 10.392], [10.379, 9.907, 12.204], [7.658, 8.316, 9.755], [2.905, 9.26, 7.792], [3.886, 10.137, 10.119], [5.842, 3.519, 9.978], [2.656, 9.298, 9.457], [1.441, 1.63, 7.495], [7.373, 2.01, 5.979], [2.531, 6.176, 7.51], [7.741, 3.559, 6.431], [5.068, 5.57, 7.789], [2.299, 7.861, 5.569], [6.284, 1.317, 8.251], [0.623, 0.473, 13.167], [1.145, 2.851, 9.738], [9.039, 9.192, 9.939], [6.21, 2.745, 12.535], [5.813, 0.433, 11.706], [8.574, 0.166, 7.521], [5.116, 9.629, 11.089], [7.752, 3.458, 8.086], [1.92, 7.444, 11.715], [6.889, 2.555, 9.151], [6.081, 4.02, 11.527], [7.031, 1.45, 11.857], [7.122, 0.737, 6.994], [2.515, 6.272, 5.892], [0.587, 4.054, 7.515], [2.086, 7.901, 13.275], [10.221, 0.98, 14.418], [3.503, 5.442, 9.896], [2.121, 0.061, 5.591], [1.067, 1.28, 5.926], [7.811, 6.334, 12.29], [4.037, 5.784, 5.415], [10.129, 0.573, 5.592], [1.139, 9.828, 9.821], [3.575, 5.255, 8.344], [0.416, 9.106, 7.016], [4.21, 4.297, 18.619], [7.108, 8.424, 6.595], [9.218, 5.998, 13.093], [5.492, 5.781, 6.229], [1.964, 9.177, 6.466], [6.268, 9.006, 10.148], [4.657, 8.653, 12.284], [1.657, 3.068, 8.232], [7.347, 8.009, 8.155], [1.215, 3.002, 11.333], [7.907, 7.158, 10.882], [6.373, 9.893, 6.436], [2.338, 5.903, 12.041], [4.846, 4.93, 12.001], [10.445, 9.176, 10.756], [0.985, 2.749, 5.217], [1.237, 5.369, 5.344], [7.684, 1.887, 10.412], [6.233, 7.219, 5.963], [6.572, 4.59, 5.903], [0.334, 4.105, 5.914], [6.801, 6.973, 13.392], [8.111, 1.697, 15.436], [2.373, 8.234, 20.962], [0.61, 3.3, 22.777], [4.122, 7.12, 21.249], [5.867, 5.714, 20.763], [0.742, 1.719, 19.082], [4.047, 1.569, 19.137], [7.626, 0.494, 22.714], [6.026, 0.225, 18.645], [4.118, 3.304, 22.776], [0.616, 0.491, 22.72], [4.115, 1.869, 21.251], [9.364, 3.456, 14.069], [0.622, 7.117, 21.256], [9.256, 5.542, 18.561], [7.613, 3.303, 22.773], [9.495, 5.128, 16.501], [2.766, 3.423, 11.604], [7.483, 6.868, 19.135], [0.506, 7.342, 15.64], [9.364, 4.453, 22.35], [7.898, 9.73, 18.767], [5.927, 5.355, 18.74], [2.36, 0.457, 20.765], [6.114, 2.092, 15.212], [9.865, 2.33, 17.053], [9.42, 0.699, 18.631], [2.364, 4.452, 22.35], [2.439, 0.105, 18.686], [5.865, 2.985, 20.955], [2.161, 6.502, 14.728], [4.114, 5.744, 22.717], [0.612, 1.867, 21.248], [4.128, 8.552, 22.777], [0.402, 8.501, 17.396], [0.658, 6.908, 18.812], [5.867, 4.454, 22.344], [7.621, 8.553, 22.775], [5.872, 8.237, 20.954], [4.191, 7.923, 17.385], [0.943, 5.071, 14.205], [9.365, 5.713, 20.77], [2.239, 5.338, 18.544], [5.706, 1.509, 17.085], [9.375, 9.705, 22.346], [9.375, 8.235, 20.962], [2.748, 6.328, 16.814], [2.039, 3.564, 17.463], [7.621, 1.599, 19.142], [0.626, 8.55, 22.783], [9.808, 10.209, 16.826], [3.835, 2.695, 17.417], [3.305, 10.283, 15.219], [7.617, 1.869, 21.244], [5.874, 9.702, 22.346], [0.606, 9.705, 18.979], [0.331, 4.372, 18.862], [5.869, 0.46, 20.763], [7.613, 5.746, 22.722], [7.621, 7.12, 21.25], [4.118, 0.494, 22.719], [2.363, 2.981, 20.965], [9.37, 0.46, 20.759], [2.358, 5.709, 20.767], [6.008, 8.967, 17.281], [4.829, 0.76, 14.555], [4.107, 6.823, 19.097], [4.259, 6.035, 14.368], [0.616, 5.742, 22.727], [2.373, 9.702, 22.351], [4.559, 3.463, 15.69], [9.364, 2.987, 20.957], [7.548, 8.209, 17.85], [2.8, 1.006, 16.822], [4.201, 8.443, 15.226], [0.611, 2.991, 18.039], [6.968, 4.057, 15.364], [5.084, 7.608, 13.684], [4.165, 9.553, 18.759], [8.93, 1.823, 13.958], [1.996, 0.0, 13.849], [9.661, 1.013, 15.923], [9.05, 7.427, 17.148], [5.44, 5.12, 15.47], [8.766, 3.548, 15.909], [5.644, 6.275, 16.935], [9.738, 6.541, 15.988], [2.354, 9.046, 17.031], [7.621, 4.394, 18.446], [7.412, 4.863, 11.726]]}, "structure_after_r2SCAN": {"cell_angstrom": [10.5, 10.5, 28.0], "elements": "Si O Si O O O O O O Si O O Si O O O Si O O O Si O O O Si O O O O O Si O Si Si Si Si Si Si O O O O O Si Si O O O Si O O Si O Si Si O O Si O Si O O O O Si O O O O O Si O O O O Hf O O O O Hf O O Hf O Hf Hf O O O O O Hf O Hf O Hf O Hf Hf Hf O Hf O Hf O Hf O Hf O O Hf O O Hf O Hf O O O O O O Hf Hf Hf Hf O O O O Hf O O O O O O O O O Hf O O Ga O O Be O Ga O Be O Be O Ga Ga O Be O O O", "tags": "110101100111101110000000111110101111000111001001001010011001101110010001122221121222121211112112111212122211222112112211121112211222222211112212111111111111111111", "positions_angstrom": [[10.106, 4.94, 13.102], [8.142, 1.096, 12.812], [9.562, 9.841, 6.505], [0.446, 7.768, 11.05], [8.583, 8.67, 5.896], [0.088, 4.468, 11.621], [0.534, 1.935, 11.983], [3.155, 3.699, 8.06], [9.185, 4.072, 5.8], [3.322, 4.958, 11.417], [2.841, 8.055, 10.277], [10.343, 10.01, 12.112], [7.666, 8.53, 9.685], [2.905, 9.26, 7.792], [3.886, 10.351, 9.97], [5.843, 3.534, 9.97], [2.68, 9.431, 9.406], [1.441, 1.63, 7.495], [7.373, 2.01, 5.979], [2.531, 6.176, 7.51], [7.741, 3.559, 6.431], [5.068, 5.57, 7.789], [2.299, 7.861, 5.569], [6.284, 1.317, 8.251], [0.514, 0.692, 12.987], [1.132, 2.931, 9.712], [9.113, 9.276, 9.797], [6.429, 2.943, 12.521], [5.725, 0.778, 11.548], [8.574, 0.166, 7.521], [5.169, 9.931, 10.883], [7.752, 3.458, 8.086], [1.977, 7.62, 11.586], [6.887, 2.57, 9.132], [6.091, 4.153, 11.468], [7.083, 1.576, 11.781], [7.122, 0.737, 6.994], [2.515, 6.272, 5.892], [0.587, 4.054, 7.515], [2.154, 8.228, 13.076], [10.19, 1.226, 14.266], [3.49, 5.44, 9.904], [2.121, 0.061, 5.591], [1.067, 1.28, 5.926], [7.698, 6.572, 12.255], [4.037, 5.784, 5.415], [10.129, 0.573, 5.592], [1.185, 9.972, 9.792], [3.575, 5.255, 8.344], [0.416, 9.106, 7.016], [4.198, 4.794, 18.269], [7.108, 8.424, 6.595], [9.129, 6.261, 12.996], [5.492, 5.781, 6.229], [1.964, 9.177, 6.466], [6.384, 9.448, 9.937], [4.805, 8.862, 12.006], [1.657, 3.068, 8.232], [7.347, 8.009, 8.155], [1.064, 3.226, 11.268], [7.757, 7.502, 10.934], [6.373, 9.893, 6.436], [2.393, 6.106, 12.029], [4.791, 4.889, 12.046], [10.473, 9.288, 10.669], [0.985, 2.749, 5.217], [1.237, 5.369, 5.344], [7.777, 1.978, 10.356], [6.233, 7.219, 5.963], [6.572, 4.59, 5.903], [0.334, 4.105, 5.914], [6.683, 7.105, 13.414], [8.059, 2.06, 15.21], [2.364, 8.759, 20.612], [0.6, 3.825, 22.427], [4.112, 7.645, 20.898], [5.858, 6.239, 20.413], [0.744, 2.218, 18.744], [4.014, 2.085, 18.793], [7.617, 1.018, 22.364], [6.008, 0.719, 18.308], [4.108, 3.829, 22.425], [0.607, 1.016, 22.37], [4.106, 2.394, 20.9], [9.324, 3.69, 13.797], [0.612, 7.642, 20.905], [9.225, 6.028, 18.217], [7.604, 3.828, 22.423], [9.452, 5.571, 16.161], [2.598, 3.559, 11.695], [7.473, 7.376, 18.792], [0.482, 7.763, 15.315], [9.355, 4.978, 22.0], [7.872, 10.217, 18.484], [5.902, 5.867, 18.398], [2.351, 0.982, 20.415], [6.097, 2.549, 14.883], [9.857, 2.77, 16.746], [9.395, 1.178, 18.324], [2.354, 4.977, 22.0], [2.409, 0.616, 18.345], [5.856, 3.51, 20.605], [2.101, 6.794, 14.499], [4.105, 6.269, 22.366], [0.602, 2.392, 20.898], [4.119, 9.077, 22.427], [0.405, 8.948, 17.084], [0.639, 7.401, 18.504], [5.857, 4.979, 21.994], [7.612, 9.078, 22.425], [5.863, 8.762, 20.603], [4.192, 8.436, 17.07], [0.867, 5.341, 14.035], [9.355, 6.238, 20.419], [2.22, 5.805, 18.233], [5.656, 1.972, 16.759], [9.365, 10.23, 21.996], [9.366, 8.76, 20.612], [2.705, 6.819, 16.535], [2.02, 4.058, 17.117], [7.609, 2.108, 18.788], [0.617, 9.075, 22.432], [9.731, 10.612, 16.577], [3.825, 3.196, 17.061], [3.265, 10.763, 14.927], [7.608, 2.394, 20.894], [5.865, 10.227, 21.995], [0.61, 10.182, 18.654], [0.306, 4.859, 18.512], [5.86, 0.985, 20.413], [7.603, 6.27, 22.372], [7.612, 7.645, 20.899], [4.109, 1.018, 22.368], [2.354, 3.506, 20.615], [9.361, 0.985, 20.408], [2.349, 6.234, 20.417], [6.011, 9.471, 16.975], [4.758, 1.256, 14.253], [4.124, 7.328, 18.764], [4.181, 6.468, 14.165], [0.606, 6.267, 22.377], [2.364, 10.228, 22.0], [4.591, 3.96, 15.353], [9.354, 3.512, 20.607], [7.562, 8.72, 17.509], [2.753, 1.52, 16.48], [4.258, 8.976, 14.965], [0.603, 3.474, 17.7], [7.002, 4.488, 15.067], [5.036, 8.01, 13.542], [4.142, 10.062, 18.413], [8.892, 2.045, 13.77], [1.993, 0.377, 13.502], [9.592, 1.397, 15.698], [9.036, 7.88, 16.819], [5.528, 5.612, 15.119], [8.748, 3.945, 15.641], [5.645, 6.779, 16.592], [9.697, 6.989, 15.649], [2.336, 9.539, 16.686], [7.59, 4.895, 18.119], [7.317, 5.151, 11.564]]}, "run_times": ["melt and quench of 2 cells with the learned potential PET-MAD, 64 runs (162 atoms): 2,162 to 5,181 s each on 4 vCPUs (AMD EPYC, Intel Xeon).", "r²SCAN relaxation, 127 runs (162 atoms): 99 to 544 s each on 16 vCPUs (AMD EPYC, Intel Xeon).", "HSE06 single point, 4 runs (162 atoms): 390 to 727 s each on 16 vCPUs (AMD EPYC, Intel Xeon)."]}